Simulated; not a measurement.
{"conductor": "Ta (bcc)", "space_group": "Im-3m (229)", "shape": "a free-standing (110) film", "atoms_in_the_bare_cut's_repeat": "Ta3", "cover_on_the_upper_face": "N", "nominal_thickness_nm_at_r²SCAN's_lattice": 0.7, "series": ["The (110) films of Ta (bcc), with N on the upper face", "Covers on the 0.70 nm (110) film of Ta (bcc)"], "about": "The ballistic conductance counts the channels that are open along the current, with the atoms at rest. It's the most that this perfect periodic structure could pass, with ideal contacts, and isn't a resistivity: a real line conducts far less once it's longer than a mean free path, and roughness can scatter its surface's states most.", "method": "Plane-wave PAW DFT in VASP, in r²SCAN, PBEsol, RPBE and PBEsol+SOC, at 450 eV, with the datasets N and Ta_pv, about 13 Å of vacuum and no dipole correction. The structure is r²SCAN's, and in PBEsol and RPBE it's scaled evenly to that method's own bulk volume, without being relaxed again. PBEsol+SOC adds spin–orbit coupling to PBEsol's converged potential, without further self-consistency. The self-consistent run, which gives the work function, has a Gaussian smearing of 0.06 eV, and k-points that span 60 Å or more. In its fixed potential we took the bands and their slopes at 1180 k-points in r²SCAN, on a mesh that is 3 times as fine near the Fermi level. Our own script then continued each level linearly across its cell of that mesh, found the chemical potential at 300 K, and averaged the number of open channels over the electrons' energies. The bulk's values are calculated likewise, along the same direction. The nominal thickness is that of a layer that holds the conductor's atoms at the bulk's mean volume for an atom. The adsorption energy is over the bare film and half of a molecule of N2, at 0 K and with no zero-point energy, so a negative one binds. 1 fΩ m² is 10⁻¹⁵ Ω m², and one quantum is 77.5 µS.", "structure_found_by": "It's a flat cut through the crystal. It keeps r²SCAN's bulk lattice along its plane, in the shortest repeat. PBEsol relaxed all its atoms, both as cut and from a shaken start with no symmetry. The shaken one ended no lower, to within 4 meV, so r²SCAN then relaxed the other. Longer repeats and other packings weren't searched, so it needn't be the lowest form, and a real film might reconstruct or break up. One N atom in each 2 of those repeats was then set on the upper face at 6 places in turn, and the whole film was shaken and relaxed in PBEsol. Those ended up to 0.00 eV apart, and r²SCAN relaxed the lowest, in any symmetry that it nearly had and that cost it no energy. Other coverages, other orders and starts beneath the face weren't tried. The cover has one atom in every 2 repeats of the bare film, or 6.5 per nm². It's perfectly ordered, so it changes the bands but scatters nothing. Its atoms lie 3.3 Å apart, in rows that are 4.7 Å apart and run at 55° to [1-1-1] and 0° to [001]. r²SCAN's relaxation has 0.1 eV of smearing, and k-points that span 40 Å or more. With those it also tried a start with parallel moments and one with mixed signs. No moment of 0.1 μB stayed that lowers the cell by 3 meV, so the final runs start with no spin.", "tests": "Our sums gave free electrons' exact conductance within 1% in one, two and three dimensions, but they can miscount at a node or a small gap, usually upwards, unless the mesh there is very fine. Several metals' bulk conductances are within about 1% of those that a second code, our DFT code, gave by another method, and CoSi's and CuAl2's within 3%. A finer mesh moved most tested bulks' by at most about 1%. In seven films, of Cu, Ru, Mo, NiAl, MoP, CoSi and NbAs, a cutoff of 600 eV, 5 Å more vacuum, denser k-points or a finer mesh for the bands moved r²SCAN's conductance by at most 1.1%, its excess energy by 0.4% and its work function by 0.03 eV (0.7%). ", "lab_check": "The conductance hasn't been checked against measurements. The work functions missed our check, on 24 clean faces of ten elements, in films of 1.5 nm or more, against Derry, Kern and Worth's recommended values (as arXiv:1902.07811 quotes them). On average r²SCAN's were 0.28 eV (5.9%) off, PBEsol's 0.20 eV (4.2%) and RPBE's 0.41 eV (8.7%), mostly too low, where our mark was 5%. Their changes between faces were 38 to 43% off, against a mark of 35%, though about 89% had the right sign.", "results": {"r²SCAN": {"ballistic_conductance_along": {"[1-1-1]": {"in_quanta_of_2e2_over_h_per_nm_of_width": 7.83, "per_area_of_the_cross_section_per_fOhm_m2": 0.864, "the_bulk's_per_fOhm_m2": 1.71, "over_the_bulk's": 0.507, "over_the_bare_film's": 0.606, "quanta_with_the_chemical_potential_shifted_by_eV": {"-0.2": 8.08, "-0.1": 8.26, "+0.1": 7.38, "+0.2": 8.35}, "conductivity_over_the_bulk's_if_all_states_had_one_lifetime": 0.288}, "[001]": {"in_quanta_of_2e2_over_h_per_nm_of_width": 9.71, "per_area_of_the_cross_section_per_fOhm_m2": 1.07, "the_bulk's_per_fOhm_m2": 1.76, "over_the_bulk's": 0.609, "over_the_bare_film's": 0.584, "quanta_with_the_chemical_potential_shifted_by_eV": {"-0.2": 10.2, "-0.1": 10.0, "+0.1": 10.0, "+0.2": 10.5}, "conductivity_over_the_bulk's_if_all_states_had_one_lifetime": 0.455}}, "density_of_states_at_the_chemical_potential_per_eV_and_atom_of_the_conductor": 1.13, "the_bulk's_density_of_states": 1.22, "mean_of_the_two_faces'_work_functions_eV": 4.7, "adsorption_energy_eV_per_atom": -2.5}, "PBEsol": {"lengths_scaled_by": 0.992, "ballistic_conductance_along": {"[1-1-1]": {"in_quanta_of_2e2_over_h_per_nm_of_width": 8.0, "per_area_of_the_cross_section_per_fOhm_m2": 0.89, "the_bulk's_per_fOhm_m2": 1.8, "over_the_bulk's": 0.495, "over_the_bare_film's": 0.61, "quanta_with_the_chemical_potential_shifted_by_eV": {"-0.2": 8.52, "-0.1": 8.48, "+0.1": 7.42, "+0.2": 8.85}, "conductivity_over_the_bulk's_if_all_states_had_one_lifetime": 0.282}, "[001]": {"in_quanta_of_2e2_over_h_per_nm_of_width": 9.52, "per_area_of_the_cross_section_per_fOhm_m2": 1.06, "the_bulk's_per_fOhm_m2": 1.85, "over_the_bulk's": 0.572, "over_the_bare_film's": 0.557, "quanta_with_the_chemical_potential_shifted_by_eV": {"-0.2": 10.8, "-0.1": 10.2, "+0.1": 9.67, "+0.2": 10.8}, "conductivity_over_the_bulk's_if_all_states_had_one_lifetime": 0.434}}, "density_of_states_at_the_chemical_potential_per_eV_and_atom_of_the_conductor": 1.14, "the_bulk's_density_of_states": 1.26, "mean_of_the_two_faces'_work_functions_eV": 4.72, "adsorption_energy_eV_per_atom": -2.32}, "RPBE": {"lengths_scaled_by": 1.0092, "ballistic_conductance_along": {"[1-1-1]": {"in_quanta_of_2e2_over_h_per_nm_of_width": 7.88, "per_area_of_the_cross_section_per_fOhm_m2": 0.862, "the_bulk's_per_fOhm_m2": 1.69, "over_the_bulk's": 0.51, "over_the_bare_film's": 0.608, "quanta_with_the_chemical_potential_shifted_by_eV": {"-0.2": 8.08, "-0.1": 8.42, "+0.1": 7.4, "+0.2": 8.49}, "conductivity_over_the_bulk's_if_all_states_had_one_lifetime": 0.287}, "[001]": {"in_quanta_of_2e2_over_h_per_nm_of_width": 9.64, "per_area_of_the_cross_section_per_fOhm_m2": 1.05, "the_bulk's_per_fOhm_m2": 1.74, "over_the_bulk's": 0.606, "over_the_bare_film's": 0.575, "quanta_with_the_chemical_potential_shifted_by_eV": {"-0.2": 10.3, "-0.1": 10.1, "+0.1": 9.88, "+0.2": 10.5}, "conductivity_over_the_bulk's_if_all_states_had_one_lifetime": 0.452}}, "density_of_states_at_the_chemical_potential_per_eV_and_atom_of_the_conductor": 1.25, "the_bulk's_density_of_states": 1.33, "mean_of_the_two_faces'_work_functions_eV": 4.5, "adsorption_energy_eV_per_atom": -1.93}, "PBEsol+SOC": {"lengths_scaled_by": 0.992, "ballistic_conductance_along": {"[1-1-1]": {"in_quanta_of_2e2_over_h_per_nm_of_width": 7.75, "per_area_of_the_cross_section_per_fOhm_m2": 0.862, "the_bulk's_per_fOhm_m2": 1.81, "over_the_bulk's": 0.475, "over_the_bare_film's": 0.616, "quanta_with_the_chemical_potential_shifted_by_eV": {"-0.2": 8.09, "-0.1": 8.33, "+0.1": 7.29, "+0.2": 8.53}, "conductivity_over_the_bulk's_if_all_states_had_one_lifetime": 0.275}, "[001]": {"in_quanta_of_2e2_over_h_per_nm_of_width": 9.5, "per_area_of_the_cross_section_per_fOhm_m2": 1.06, "the_bulk's_per_fOhm_m2": 1.86, "over_the_bulk's": 0.567, "over_the_bare_film's": 0.585, "quanta_with_the_chemical_potential_shifted_by_eV": {"-0.2": 10.6, "-0.1": 10.1, "+0.1": 9.43, "+0.2": 10.3}, "conductivity_over_the_bulk's_if_all_states_had_one_lifetime": 0.433}}, "density_of_states_at_the_chemical_potential_per_eV_and_atom_of_the_conductor": 1.13, "the_bulk's_density_of_states": 1.3}}, "agreement_on_the_conductance_per_area": {"[1-1-1]": {"range_across_methods_as_percent_of_their_mean": 3, "it_is": "below the bulk's in every method"}, "[001]": {"range_across_methods_as_percent_of_their_mean": 2, "it_is": "below the bulk's in every method"}}, "inside_the_film": {"about": "In r²SCAN. The shares of the conductance along [1-1-1] weigh each state by its projections on the atoms' spheres, which favour d orbitals.", "layers": 3, "spacings_of_the_top_layers_in_the_bulk_and_here_A": [[2.34, 2.358], [2.34, 2.229]], "the_cover": {"atoms_per_nm2": 6.5, "height_over_the_conductor's_highest_atom_A": 0.77, "bonds_within_1.25_times_its_shortest_A": {"Ta": [1.97, 1.97, 2.17]}, "percent_of_the_conductance": 2.4}, "percent_of_the_conductance_by_layer_from_the_top": [["Ta2", 31.3], ["Ta2", 23.4], ["Ta2", 42.9]]}, "structure_in_r²SCAN": {"repeat_A": [[1.9103, 2.7016, 0.0], [-3.8206, 2.7016, 0.0]], "currents'_directions": {"[1-1-1]": [1.0, 0.0, 0.0], "[001]": [0.577, 0.816, 0.0]}, "atoms_A": [["Ta", 0.213, -0.14, 7.769], ["Ta", 1.189, 1.196, 10.065], ["Ta", 0.279, -0.187, 12.413], ["Ta", -0.771, 2.582, 7.641], ["Ta", 0.22, 3.907, 9.802], ["Ta", -0.676, 2.515, 12.17], ["N", -1.375, 0.983, 13.184]]}, "run_times": ["r²SCAN relaxation of a bulk crystal, in VASP, 2 runs (1 atoms): 11 to 31 s each on 16 vCPUs (AMD EPYC, Intel Xeon).", "r²SCAN bands of a bulk crystal, in VASP (1 atoms): 319 s on 16 vCPUs (Intel Xeon).", "PBEsol relaxation of a bulk crystal, in VASP, 2 runs (1 atoms): 5 to 12 s each on 16 vCPUs (AMD EPYC, Intel Xeon).", "PBEsol bands of a bulk crystal, in VASP (1 atoms): 77 s on 16 vCPUs (AMD EPYC).", "RPBE relaxation of a bulk crystal, in VASP, 2 runs (1 atoms): 8 to 14 s each on 16 vCPUs (AMD EPYC).", "RPBE bands of a bulk crystal, in VASP (1 atoms): 88 s on 16 vCPUs (AMD EPYC).", "PBEsol bands with spin–orbit coupling of a bulk crystal, in VASP (1 atoms): 309 s on 16 vCPUs (Intel Xeon).", "PBEsol relaxation of a film, in VASP, 9 runs (3 to 7 atoms): 52 to 1,431 s each on 16 vCPUs (AMD EPYC, Intel Xeon).", "r²SCAN relaxation of a film, in VASP, 2 runs (3 to 7 atoms): 133 to 777 s each on 16 vCPUs (AMD EPYC, Intel Xeon).", "r²SCAN single point of a film, in VASP, 5 runs (3 to 7 atoms): 163 to 473 s each on 16 vCPUs (AMD EPYC).", "r²SCAN bands of a film, in VASP, 2 runs (3 to 7 atoms): 1,865 to 3,189 s each on 16 vCPUs (AMD EPYC, Intel Xeon).", "r²SCAN single point of a bulk crystal, in VASP (1 atoms): 79 s on 16 vCPUs (AMD EPYC).", "PBEsol bands of a film, in VASP, 2 runs (3 to 7 atoms): 919 to 1,938 s each on 16 vCPUs (AMD EPYC).", "PBEsol single point of a bulk crystal, in VASP (1 atoms): 53 s on 16 vCPUs (AMD EPYC).", "RPBE bands of a film, in VASP, 2 runs (3 to 7 atoms): 1,016 to 1,187 s each on 16 vCPUs (AMD EPYC).", "RPBE single point of a bulk crystal, in VASP (1 atoms): 39 s on 16 vCPUs (AMD EPYC).", "PBEsol bands with spin–orbit coupling of a film, in VASP, 2 runs (3 to 7 atoms): 6,394 to 12,674 s each on 16 vCPUs (AMD EPYC).", "PBEsol relaxation of a film, in VASP, which ended unfinished (7 atoms): 1,284 s on 16 vCPUs (Intel Xeon).", "r²SCAN relaxation of a molecule, in VASP, 2 runs (2 atoms): 21 to 35 s each on 16 vCPUs (AMD EPYC).", "r²SCAN single point of a molecule, in VASP (2 atoms): 20 s on 16 vCPUs (AMD EPYC).", "PBEsol single point of a film, in VASP (3 atoms): 46 s on 16 vCPUs (AMD EPYC).", "PBEsol relaxation of a molecule, in VASP, 2 runs (2 atoms): 8 to 25 s each on 16 vCPUs (AMD EPYC, Intel Xeon).", "PBEsol single point of a molecule, in VASP (2 atoms): 11 s on 16 vCPUs (AMD EPYC).", "RPBE single point of a film, in VASP (3 atoms): 57 s on 16 vCPUs (AMD EPYC).", "RPBE relaxation of a molecule, in VASP, 2 runs (2 atoms): 7 to 18 s each on 16 vCPUs (AMD EPYC, Intel Xeon).", "RPBE single point of a molecule, in VASP (2 atoms): 19 s on 16 vCPUs (AMD EPYC)."]}